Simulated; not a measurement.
{"formula": "Sr3Cr2Ge3O12", "space_group": "Ia-3d", "property": "phonon spectrum", "method": {"name": "harmonic phonons by finite displacements in r²SCAN+U", "program": "The DFT code for the forces and phonopy 4.13 for the interpolation, with our own scripts for the force constants and sums", "known_error": "In our tests of r²SCAN on magnetic insulators, mostly with a U, the highest optical frequency at Γ, without any longitudinal shift, was typically 1% from the measured one and at worst 35% (17 crystals), and the entropy, which lacks the spins' part, up to 22% too low (4)."}, "notes": ["The force constants are from frozen waves at 2 distinct wavevectors, on a superlattice that is at least 12 Å across.", "The LO–TO splitting is from Born charges and ε∞ found by perturbation theory with PBEsol+U, on the crystal as relaxed in PBEsol+U, with a U of 2.8 eV on Cr, so the longitudinal modes and the highest frequency are less sure than the rest.", "The sums over the modes are given whether or not the crystal survives to each temperature, and leave out anharmonicity, thermal expansion and the spins' part.", "An instability between the calculated wavevectors could be missed, as could a weak one to a uniform strain.", "The Debye temperature is that of a Debye spectrum with the same mean frequency, and can lie far from the usual one, which rests on the sound waves.", "The dispersion's lines are in the reciprocal axes of the conventional cell, and run from Γ up to the wave that doubles the primitive cell. A point with * is interpolated, which is least sure for the lowest branches, and can make a real mode imaginary. At ζ = 0 the longitudinal modes have their shift for that direction. Only the lowest and the highest modes are listed, and … stands for the rest.", "The remaining notes are on the crystal's structure and ground state.", "In our tests on oxides, the gap in r²SCAN with a U missed measured ones by 0.5 eV on average, and was about as often too wide as too narrow.", "r²SCAN+U can choose the wrong magnetic order, or give one to a crystal that really has none."], "structure": {"cell": {"a": 12.573}, "sites": [["Sr", "24c", 0.125, 0, 0.25], ["Cr", "16a", 0, 0, 0], ["Ge", "24d", 0.375, 0, 0.25], ["O", "96h", 0.0377, 0.0463, 0.6493]], "relaxed_in": "r²SCAN+U (U = 1 eV on Cr)", "starting_structure": "a guess, made by putting other elements into a known structure and scaling its cell"}, "values": {"has_imaginary_modes": false, "highest_frequency_cm-1": 796, "optical_frequencies_at_gamma_cm-1": [101, 101, 101, 101, 101, 101, 113, 113, 113, 116, 116, 119, 119, 119, 123, 124, 124, 124, 124, 124, 124, 127, 127, 127, 128, 128, 128, 147, 155, 155, 155, 159, 159, 162, 162, 162, 165, 165, 165, 170, 170, 170, 179, 179, 179, 181, 181, 181, 187, 187, 187, 196, 196, 196, 199, 199, 210, 210, 210, 210, 214, 214, 214, 222, 230, 230, 230, 243, 243, 243, 248, 251, 251, 251, 257, 257, 257, 259, 259, 270, 270, 275, 275, 275, 277, 290, 290, 290, 296, 296, 296, 297, 297, 297, 306, 306, 316, 316, 316, 317, 317, 317, 318, 318, 328, 329, 337, 337, 337, 340, 340, 340, 340, 340, 340, 342, 342, 343, 343, 343, 346, 346, 350, 350, 350, 356, 359, 359, 359, 372, 372, 372, 383, 383, 383, 386, 386, 386, 391, 391, 391, 395, 395, 395, 402, 402, 402, 402, 402, 402, 421, 421, 421, 423, 429, 429, 440, 440, 440, 449, 449, 449, 449, 450, 450, 462, 462, 470, 470, 470, 470, 470, 470, 472, 472, 472, 473, 473, 473, 476, 480, 480, 497, 497, 497, 499, 499, 499, 549, 640, 640, 640, 644, 644, 644, 655, 655, 655, 666, 666, 666, 669, 669, 669, 669, 669, 669, 672, 672, 684, 684, 684, 686, 686, 686, 700, 700, 719, 738, 738, 738, 743, 743, 744, 754, 754, 754, 755, 755, 765, 765, 765, 771, 787, 796, 796, 796], "frequencies_at_zone_boundary_cm-1": {"H": [84, 84, 84, 84, 84, 84, 88, 88, 93, 93, 93, 93, 118, 118, 118, 118, 123, 123, 123, 123, 123, 123, 140, 140, 140, 140, 141, 141, 141, 141, 141, 141, 154, 154, 154, 154, 154, 154, 162, 162, 169, 169, 172, 172, 172, 172, 172, 172, 191, 191, 191, 191, 192, 192, 192, 192, 192, 192, 200, 200, 200, 200, 200, 200, 210, 210, 230, 230, 230, 230, 230, 230, 239, 239, 254, 254, 254, 254, 254, 254, 282, 282, 282, 282, 285, 285, 285, 285, 285, 285, 295, 295, 295, 295, 295, 295, 304, 304, 304, 304, 304, 304, 316, 316, 326, 326, 326, 326, 326, 326, 329, 329, 329, 329, 343, 343, 343, 343, 343, 343, 359, 359, 359, 359, 362, 362, 366, 366, 366, 366, 366, 366, 373, 373, 373, 373, 373, 373, 380, 380, 380, 380, 380, 380, 395, 395, 395, 395, 403, 403, 403, 403, 403, 403, 416, 416, 434, 434, 434, 434, 434, 434, 457, 457, 457, 457, 457, 457, 458, 458, 458, 458, 458, 458, 470, 470, 470, 470, 480, 480, 480, 480, 480, 480, 490, 490, 513, 513, 513, 513, 513, 513, 640, 640, 640, 640, 652, 652, 652, 652, 652, 652, 666, 666, 666, 666, 672, 672, 676, 676, 676, 676, 676, 676, 699, 699, 699, 699, 699, 699, 745, 745, 745, 745, 745, 745, 755, 755, 755, 755, 755, 755, 774, 774, 784, 784, 784, 784, 784, 784]}, "dispersion_cm-1": {"(ζ, 0, 0)": {"ζ = 0": [0, 0, 0, 101, 101, 101, 101, 101, 101, 113, 113, 113, 116, 116, 119, 119, 119, 123, 124, 124, 124, 124, 124, 124, 127, 127, 128, 128, 128, 130, 147, "…", 761, 765, 765, 765, 771, 787, 796, 796, 796], "ζ = 1/2*": [47, 47, 89, 94, 95, 95, 95, 102, 102, 103, 107, 110, 110, 115, 115, 117, 118, 119, 119, 120, 125, 125, "…", 774, 777, 787, 792, 792, 793], "ζ = 1": [84, 84, 84, 84, 84, 84, 88, 88, 93, 93, 93, 93, 118, 118, 118, 118, 123, 123, 123, 123, 123, 123, 140, 140, 140, 140, 141, 141, 141, 141, 141, 141, 154, 154, 154, 154, 154, 154, 162, 162, 169, 169, 172, 172, 172, 172, 172, 172, 191, 191, 191, 191, 192, 192, 192, 192, 192, 192, 200, 200, 200, 200, 200, 200, 210, 210, "…", 699, 699, 699, 699, 699, 699, 745, 745, 745, 745, 745, 745, 755, 755, 755, 755, 755, 755, 774, 774, 784, 784, 784, 784, 784, 784]}, "(ζ, ζ, 0)": {"ζ = 0": [0, 0, 0, 101, 101, 101, 101, 101, 101, 113, 113, 113, 116, 116, 119, 119, 119, 123, 124, 124, 124, 124, 124, 124, 127, 127, 128, 128, 128, 130, 147, "…", 761, 765, 765, 765, 771, 787, 796, 796, 796], "ζ = 1/4*": [33, 41, 63, 91, 100, 101, 101, 102, 104, 109, 112, 112, 113, 114, 116, "…", 774, 787, 794, 796, 796], "ζ = 1/2*": [64, 64, 78, 78, 102, 102, 106, 106, 108, 108, 109, 109, 112, 112, 117, 117, 119, 119, 123, 123, 123, 123, 129, 129, 136, 136, 136, 136, 142, 142, "…", 755, 755, 771, 771, 775, 775, 789, 789, 795, 795]}, "(ζ, ζ, ζ)": {"ζ = 0": [0, 0, 0, 101, 101, 101, 101, 101, 101, 113, 113, 113, 116, 116, 119, 119, 119, 123, 124, 124, 124, 124, 124, 124, 127, 127, 128, 128, 128, 130, 147, "…", 761, 765, 765, 765, 771, 787, 796, 796, 796], "ζ = 1/2*": [86, 86, 86, 86, 91, 91, 91, 91, 112, 112, 112, 112, 113, 113, 113, 113, 127, 127, 127, 127, 133, 133, 133, 133, 133, 133, 133, 133, 142, 142, 142, 142, 148, 148, 148, 148, 160, 160, 160, 160, 167, 167, 167, 167, 168, 168, 168, 168, 179, 179, 179, 179, 182, 182, 182, 182, 188, 188, 188, 188, "…", 742, 742, 742, 742, 746, 746, 746, 746, 751, 751, 751, 751, 774, 774, 774, 774, 792, 792, 792, 792], "ζ = 1": [84, 84, 84, 84, 84, 84, 88, 88, 93, 93, 93, 93, 118, 118, 118, 118, 123, 123, 123, 123, 123, 123, 140, 140, 140, 140, 141, 141, 141, 141, 141, 141, 154, 154, 154, 154, 154, 154, 162, 162, 169, 169, 172, 172, 172, 172, 172, 172, 191, 191, 191, 191, 192, 192, 192, 192, 192, 192, 200, 200, 200, 200, 200, 200, 210, 210, "…", 699, 699, 699, 699, 699, 699, 745, 745, 745, 745, 745, 745, 755, 755, 755, 755, 755, 755, 774, 774, 784, 784, 784, 784, 784, 784]}}, "density_of_states": {"bin_width_cm-1": 40, "percent_of_modes": [0, 1, 6, 9, 9, 5, 6, 8, 10, 9, 5, 8, 4, 1, 0, 0, 8, 3, 5, 3]}, "mean_frequency_cm-1": 376, "mean_frequency_by_element_cm-1": {"Sr": 163, "Cr": 300, "Ge": 297, "O": 461}, "debye_temperature_of_the_mean_frequency_K": 721, "widest_gap_cm-1": 91, "branch_groups": [{"branches": 192, "range_cm-1": [0, 549], "kinetic_energy_percent": {"O": 53, "Sr": 19, "Ge": 16, "Cr": 12}}, {"branches": 28, "range_cm-1": [640, 719], "kinetic_energy_percent": {"O": 84, "Ge": 16}}, {"branches": 20, "range_cm-1": [738, 796], "kinetic_energy_percent": {"O": 93}}], "zero_point_energy_meV_per_atom": 69.9, "vibrational_free_energy_meV_per_atom": {"50 K": 70, "100 K": 69, "200 K": 61, "298 K": 46, "600 K": -35, "1000 K": -197}, "vibrational_entropy_J_per_K_mol_atoms": {"50 K": 0.8, "100 K": 3.8, "200 K": 11.2, "298 K": 17.9, "600 K": 32.7, "1000 K": 44.7}, "isochoric_heat_capacity_J_per_K_mol_atoms": {"50 K": 2.2, "100 K": 7.0, "200 K": 14.6, "298 K": 18.7, "600 K": 23.0, "1000 K": 24.2}, "isochoric_specific_heat_at_298_K_J_per_g_K": 0.481, "mean_on_site_force_constant_N_per_m": {"Sr": 165, "Cr": 314, "Ge": 537, "O": 232}, "rms_displacement_along_one_axis_at_298_K_Å": {"Sr": 0.072, "Cr": 0.058, "Ge": 0.058, "O": 0.073}, "rms_displacement_along_one_axis_at_0_K_Å": {"Sr": 0.037, "Cr": 0.036, "Ge": 0.033, "O": 0.053}}, "ground_state": {"method": "r²SCAN+U", "program": "dft", "energy_above_hull_meV_per_atom": 0, "magnetic_order": "antiferromagnetic"}, "notes_on_the_results": {"notes": ["The optical frequencies at Γ are without the shift of the longitudinal modes, which takes none above the highest.", "The zone's boundary is listed only where a wave doubles the cell. The softest mode there has 47% of its kinetic energy on Sr, 22% on Ge, 20% on O and 11% on Cr. Sr moves furthest.", "The forces are those of its calculated antiferromagnetic order at 0 K."]}, "run_times": {"this_property": ["r²SCAN+U single point, 19 runs (spin-polarised): from 1.9 min (80 atoms, 32 k-points) to 12 min (160 atoms, 16 k-points) on 16 vCPUs (Intel Xeon), summing to 2.0 h.", "PBEsol+U single point, 2 runs (80 atoms, spin-polarised): 25 s (3×3×3 k-mesh) and 44 s (4×4×4 k-mesh) on 16 vCPUs (Intel Xeon).", "PBEsol+U relaxation (80 atoms, 3×3×3 k-mesh, spin-polarised, 5 steps): 38 s on 16 vCPUs (Intel Xeon).", "PBEsol+U single point with band energies, 2 runs (80 atoms, 4×4×4 k-mesh, spin-polarised): 55 s (bands at 4 k-points) and 56 s (bands at 8 k-points) on 16 vCPUs (Intel Xeon).", "PBEsol+U DFPT permittivity and Born charges with their ground state (80 atoms, 3×3×3 k-mesh, further k-points of its own for the field's response, spin-polarised): 3.5 min on 16 vCPUs (Intel Xeon).", "phonopy, phonon spectrum and thermal properties from given force constants (80 atoms): 25 s on 4 vCPUs (Intel Xeon).", "phonopy, phonon density of states from given force constants (80 atoms): 5 s on 4 vCPUs (Intel Xeon).", "phonopy, phonon dispersion from given force constants (80 atoms): 7 s on 4 vCPUs (Intel Xeon).", "Together these used 34 vCPU-hours."]}}